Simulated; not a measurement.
{"material": "amorphous Al₆₂Nb₃₈ oxide", "family": "amorphous high-κ oxides", "design": {"base": "Al", "second": "Nb", "second_percent": 38, "third": null, "third_percent": 0, "fourth": null, "fourth_percent": 0, "nitrogen": 0}, "nominal_atomic_percent": {"Al": 21.53, "Nb": 13.19, "O": 65.28}, "method": "The learned potential PET-MAD-S 1.6 cooled 6 melts of about 98 atoms (starting temperature 3200 to 4100 K) at 71 to 90 K/ps, with its pressure corrected to DFT's, to 45% of their starting temperature, and then to 300 K in a few ps. r²SCAN+rVV10 then relaxed each glass's atoms and volume at 0 K. Springs kept the hot anions from pairing. So fast a quench leaves more disorder than a real glass has, and the composition may really crystallise or unmix. VASP then calculated the cells in r²SCAN+rVV10 at one k-point, without spin. A cell counts as relaxed if no force is over 0.15 eV/Å. A learned potential proposes how the ions follow a strain or a field, and directions in which it slides are pinned. That can leave one cell's modulus a fifth too high. The moduli are Voigt's averages, an upper bound. Neighbours are counted within 1.32 times the cation's usual distance to its three nearest anions, and their means are over the cations. The mean bond length averages each kind of bond's median. The formation energy is from the elements' crystals and molecules, whose runs had their own cutoff and k-meshes, with no correction. The electrons' responses are plain r²SCAN's. The spectrum is of independent electrons on a finer mesh, with the empty bands raised by HSE06's shift. Tauc's line is fitted where α is 30,000 to 200,000 per cm, and no gap is given where it ends well below the cells' lowest transitions. The index is at 633 nm, from ε∞ in a finite field, with that spectrum's dispersion.", "check_against_measurements": {"summary": "Against measurements on dense films and bulk glasses of oxides and oxynitrides, this method's mean error, and its root-mean-square error in a change, were: density 1% low and 5% (45 cases); Young's modulus 18% low and 21% (29 cases); index 1% high and 3% (34 cases); dielectric constant κ 3% low and 37% (76 cases); Tauc gap 13% low and 23% (31 cases, and 1 with no value). Over amorphous materials of all sorts, they were 1% high and 2% for 50 bond lengths, and 1% high and 13% for 53 coordination numbers. No formation energy or thermal conductivity was compared.", "properties": {"density": {"bar": "met", "least_change_taken_as_resolved": "12%"}, "Young's modulus": {"bar": "missed, with an error in a change of 21% (23% among films), against a bar of 11% and 64% for predicting no change", "least_change_taken_as_resolved": "26%"}, "refractive index": {"bar": "missed, with an error in a change of 4.1% among films, against a bar of 3.5% and 19% for predicting no change", "least_change_taken_as_resolved": "7%"}, "dielectric constant κ": {"bar": "missed, with an error in a change of 37% (45% among films), against a bar of 15% and 90% for predicting no change", "least_change_taken_as_resolved": "57%"}, "Tauc gap": {"bar": "missed, with an error in a change of 23%, against a bar of 9% and 39% for predicting no change", "least_change_taken_as_resolved": "26%"}, "mean bond length": {"bar": "missed, with an error in a change of 2.7% among films, against a bar of 2% and 22% for predicting no change", "least_change_taken_as_resolved": "4%"}, "mean coordination number": {"bar": "missed, with an error in a change of 13% (15% among films), against a bar of 10% and 69% for predicting no change", "least_change_taken_as_resolved": "17%"}}}, "density_g_per_cm3": {"mean": 3.91, "standard_error": 0.045, "cells": 6}, "youngs_modulus_gpa": {"mean": 121.11, "standard_error": 5.496, "cells": 6}, "refractive_index": {"mean": 1.927, "standard_error": 0.011, "cells": 4}, "static_dielectric_constant": {"mean": 13.328, "standard_error": 0.473, "cells": 4}, "tauc_gap_ev": {"mean": 4.262, "standard_error": 0.028, "cells": 4}, "mean_coordination": {"mean": 5.044, "standard_error": 0.075, "cells": 6}, "mean_bond_length_angstrom": {"mean": 1.89, "standard_error": 0.004, "cells": 6}, "formation_energy_ev_per_atom": {"mean": -3.04, "standard_error": 0.007, "cells": 6}, "reuss_lower_bound_on_youngs_modulus_gpa": 114.063, "neighbours": {"Al": {"O": {"number": 4.619, "median_distance_angstrom": 1.809}}, "Nb": {"O": {"number": 5.731, "median_distance_angstrom": 1.996}}, "O": {"Al": {"number": 1.516, "median_distance_angstrom": 1.809}, "Nb": {"number": 1.164, "median_distance_angstrom": 1.996}}}, "spectrum": {"note": "Near and below the gap it includes the defect states that so fast a quench leaves.", "photon_energy_ev": [3.3, 3.8, 4.3, 4.8, 5.3, 5.8, 6.3, 6.8, 7.3], "epsilon_2": [0.003, 0.015, 0.036, 0.368, 1.172, 2.393, 3.281, 3.658, 3.489]}, "notes_on_the_results": {"remarks": ["HSE06's highest filled and lowest empty levels at Γ, which may be a defect's, lie 4.51, 3.79, 4.41, 3.18 eV apart in the cells. It puts the six levels on each side of the gap 1.13 eV further apart, on average, than r²SCAN does.", "Tauc's line is fitted to the cells' mean r²SCAN spectrum of independent electrons, raised by that much, where α is 30,000 to 200,000 cm⁻¹. α first reaches 10,000 cm⁻¹ at 4.50 eV and 100,000 cm⁻¹ at 5.20 eV.", "The cells' own indices are 1.932, 1.953, 1.916, 1.904, and those cells' mean density is 3.908 g/cm³."]}, "run_times": ["melt and quench on the learned potential PET-MAD-S 1.6 (with VASP's single points, to correct its pressure), 6 runs (98 atoms): 7,267 to 8,512 s each on 4 vCPUs (AMD EPYC).", "r²SCAN+rVV10 relaxation in VASP, 6 runs (98 atoms): 248 to 604 s each on 16 vCPUs (AMD EPYC, Intel Xeon).", "r²SCAN response to a field in VASP, 4 runs (98 atoms): 1,303 to 3,922 s each on 16 vCPUs (AMD EPYC, Intel Xeon).", "r²SCAN+rVV10 force constants in VASP, 4 runs (98 atoms): 491 to 949 s each on 16 vCPUs (AMD EPYC, Intel Xeon).", "r²SCAN+rVV10 elastic constants in VASP, 6 runs (98 atoms): 669 to 1,033 s each on 16 vCPUs (AMD EPYC, Intel Xeon).", "HSE06 levels in VASP, 4 runs (98 atoms): 130 to 199 s each on 16 vCPUs (AMD EPYC, Intel Xeon).", "r²SCAN optical spectrum in VASP, 4 runs (98 atoms): 419 to 492 s each on 16 vCPUs (AMD EPYC, Intel Xeon).", "r²SCAN response to a field in VASP (again, by damped steps, as the Born charges had missed their sum rule) (98 atoms): 2,553 s on 16 vCPUs (Intel Xeon)."]}